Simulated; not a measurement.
{"formula": "ScZrTi", "space_group": "Cmcm", "property": "Bader charges", "method": {"name": "r²SCAN, with Bader's analysis of the density", "program": "our DFT code", "known_error": "In our tests on over 100 crystals, our DFT code's and VASP's mean charges of an element differed by 0.01 e in the median, and by about 0.3 e at most, in perchlorates, where our DFT code's match a calculation with all the electrons."}, "notes": ["A Bader charge is not an oxidation state: in a salt it's usually smaller, and in an alloy it also counts how the atoms share the space.", "Our own script averages the atoms' charges, and gives any maximum of the density on a bond between two like atoms of a non-metal or metalloid to those atoms.", "Electrons between the atoms, as in an electride, count as an atom's unless the density has a maximum there.", "The remaining notes are on the crystal's structure and ground state.", "r²SCAN can give a metal moments that are too large, or that the real one lacks, and can choose the wrong order."], "values": {"mean_charges_e": {"Sc": 0.91, "Zr": -0.18, "Ti": -0.73}, "mean_basin_volumes_Å3": {"Sc": 16.3, "Zr": 26.1, "Ti": 23.3}}, "structure": {"cell": {"a": 4.966, "b": 15.505, "c": 3.413}, "sites": [["Sc", "4c", 0, 0.2254, 0.25], ["Zr", "4c", 0, 0.5852, 0.25], ["Ti", "4c", 0, 0.9369, 0.25]], "relaxed_in": "r²SCAN", "starting_structure": "a calculated one from the Alexandria database"}, "ground_state": {"method": "r²SCAN", "program": "our DFT code", "energy_above_hull_meV_per_atom": 78, "magnetic_order": "antiferromagnetic"}, "notes_on_the_results": {"notes": ["The remaining notes are on the crystal's structure and ground state.", "The crystal's relaxation began in space group P2_1/m with 6 atoms in the primitive cell, and ended within 0.03 Å of the higher symmetry of space group Cmcm."]}, "run_times": {"this_property": ["Our DFT code, r²SCAN single point with Bader charges (12 atoms, 336 k-points, spin-polarised): 64 s on 16 vCPUs (Intel Xeon)."]}}